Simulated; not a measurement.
{"formula": "RbHfF5", "space_group": "Cmce", "property": "point defect", "of": {"defect": "F vacancy", "site": ["F", "16g", 0.1443, 0.2142, 0.2895]}, "method": {"name": "DD-RSH-CAM supercell at one k-point, with the atoms held where r²SCAN left them after a search in PBEsol, and corrected for its size", "program": "VASP 6.6.1, with our DFT code for the band gap and the permittivities, and pydefect 0.10.1 for the correction", "known_error": "Seven anion vacancies' levels were 0.2 eV from measured ones on average."}, "notes": ["Charges from +1 to −1 were calculated, in a supercell of 84 atoms whose images lie 11.1 Å apart. There, at one mean-value k-point, away from Γ, VASP relaxed eight defect structures with PBEsol, and then, with r²SCAN, the best at each charge that the defect held. A relaxation stops, often at its first step in the second functional, once it is predicted to gain under 4 meV more in the first or 8 meV in the second, and that gain is counted. One that runs out of steps may have up to 50 meV left. The size correction (after Kumagai and Oba) uses a static permittivity of 6.3 to 9.2 by axis. Of three sites it is on the one that is lowest at a charge of +1, by 0.09 and 0.72 eV in PBEsol. Its other charges were started only there, and on another site its levels may differ. Of the five sites that F has, only three were calculated.", "The remaining notes are on the crystal's structure and ground state.", "The gap of a halide in r²SCAN is typically 25 to 35% too narrow, by our tests."], "caution": "Some of these results are doubtful; see the notes after them.", "structure": {"cell": {"a": 13.326, "b": 7.921, "c": 7.917}, "sites": [["Rb", "8d", 0.2033, 0, 0], ["Hf", "8f", 0, 0.1621, 0.3385], ["F", "8d", 0.4121, 0, 0], ["F", "8f", 0, 0.063, 0.7907], ["F", "8f", 0, 0.2096, 0.0643], ["F", "16g", 0.1443, 0.2142, 0.2895]], "relaxed_in": "r²SCAN", "starting_structure": "a measured one from the Crystallography Open Database"}, "values": {"host_band_gap_eV": 13.19, "stable_charges": [1, 0, -1], "transition_levels": [{"charges": "+1/0", "above_valence_band_eV": 10.7, "below_conduction_band_eV": 2.5}, {"charges": "0/-1", "above_valence_band_eV": 10.98, "below_conduction_band_eV": 2.21}]}, "ground_state": {"method": "r²SCAN", "program": "our DFT code", "energy_above_hull_meV_per_atom": 0, "magnetic_order": "none"}, "notes_on_the_results": {"notes": ["VASP then ran DD-RSH-CAM on four of the defect's structures and on the perfect cell, with the atoms held. Those are the states that were stable in r²SCAN or might become so, and the hybrid hasn't tested any other charge. The valence-band top is the perfect cell's highest level, moved by r²SCAN's step from its k-point to the true top, and the gap of 13.2 eV is DD-RSH-CAM's by our DFT code. These values leave out spin–orbit coupling, which narrows the ground state's gap by 0.03 eV. DD-RSH-CAM's share of exact exchange falls from 100% at short range to 44% at long range, which is the inverse of the crystal's electronic permittivity, and is half way between at 0.3 Å. Where a band edge is made of d levels whose shell isn't full, DD-RSH-CAM's gap can be far too wide: by 1 to 3 eV in the monoxides from MnO to NiO (Liu et al., 2020, J. Phys.: Condens. Matter 32, 015502). In our tests it is 0.7 eV too wide in TiO₂, whose shell is empty, and in LiCoO₂, whose cobalt has no moment, it is 6.5 eV where HSE06 gives 4.2.", "As the Fermi level rises through the gap, the defect's charge goes from +1 to 0, then −1. (+1/0) lies 10.70 eV above the valence-band top and 2.50 eV below the conduction-band bottom. (0/−1) lies 10.98 eV above the valence-band top and 2.21 eV below the conduction-band bottom.", "Counting from the valence-band top, the study from r²SCAN's energies, in HSE06's gap of 9.1 eV, has (+1/0) at 6.88 eV; (0/−1) unsettled at 8.74 eV. That puts (+1/0) 2.24 eV below HSE06's conduction-band bottom. That study's energy at a charge of 0 isn't plain r²SCAN's, whose self-interaction tends to spread a carrier. The trapped electron's energy is taken from its orbital, as calculated in the same structure without that carrier.", "At a charge of +1, one F atom nearby moves 1.9 Å, into the empty site (so that the vacancy is then on that atom's site), and then has 1 Hf at 1.97 Å and 1 Rb at 2.82 Å. At a charge of 0, with one unpaired electron and 85% of the atoms' spin on two Hf, one F atom nearby moves 2.2 Å, into the empty site (so that the vacancy is then on that atom's site), and then has 1 Hf at 2.01 Å and 1 Rb at 2.87 Å. At a charge of −1, one F atom nearby moves 2.3 Å, into the empty site (so that the vacancy is then on that atom's site), and then has 1 Hf at 2.01 Å and 1 Rb at 2.85 Å.", "With self-interaction taken out, the study in r²SCAN traps an electron 2.24 eV from the conduction-band bottom, at a charge of 0. Methods can differ by half an eV or more on such a carrier, even on one structure.", "At a charge of +1, 0 and −1 the vacancy has moved from the site that is named to a neighbouring one, which may be of another kind. Only the nearest neighbours are listed, so longer bonds may be left out.", "In the study in r²SCAN, the last electron at a charge of −1 is bound hardly more deeply, if at all, than one that traps itself in the perfect crystal, which gains 1.10 eV with its self-interaction avoided. So it may belong or pass to the host, and that charge may not be stable.", "The remaining notes are on the crystal's structure and ground state.", "The crystal's relaxation began in space group P2_1/c with 28 atoms in the primitive cell, and ended within 0.03 Å of the higher symmetry of space group Cmce."]}, "run_times": {"this_property": ["Our DFT code, r²SCAN DFPT permittivity and Born charges with their ground state (28 atoms, 3×3×3 k-mesh, further k-points of its own for the field's response): 33 s on 16 vCPUs (AMD EPYC).", "Our DFT code, RPA@r²SCAN dielectric matrix at one q-point with its ground state (28 atoms, 1 k-point, 1,743 empty bands, 150 eV screening cutoff): 57 s on 16 vCPUs (Intel Xeon).", "Our DFT code, DD-RSH-CAM single point (28 atoms, 20 k-points): 3.5 min on 16 vCPUs (Intel Xeon).", "Our DFT code, DD-RSH-CAM's screened stand-in single point with band energies (28 atoms, 20 k-points, bands at 3 k-points): 4.9 min on 16 vCPUs (Intel Xeon).", "Our DFT code, r²SCAN single point (28 atoms, 3×3×3 k-mesh): 22 s on 4 vCPUs (Intel Xeon).", "Our DFT code, r²SCAN single point (28 atoms, 90 k-points): 8 s on 16 vCPUs (AMD EPYC).", "Our DFT code, HSE06 single point with band energies (28 atoms, 20 k-points, bands at 3 k-points): 3.7 min on 16 vCPUs (AMD EPYC).", "Our DFT code, r²SCAN single point with band energies (28 atoms, 48 k-points, bands at 4 k-points): 14 s on 16 vCPUs (Intel Xeon).", "Our DFT code, r²SCAN DFPT Γ-point phonons, permittivity and Born charges with their ground state (28 atoms, 3×3×3 k-mesh, further k-points of its own for the field's response): 77 s on 16 vCPUs (AMD EPYC).", "pydefect, finite-size charge corrections, 13 runs: 2 to 3 s each on 4 vCPUs, summing to 29 s.", "Its runs, timed or not, include those on the perfect crystal, and the semilocal search for the defect's structures."]}}